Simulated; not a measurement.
{"formula": "KCaBr3", "space_group": "Pnma", "property": "electronic permittivity and Born charges", "method": {"name": "HSE06 perturbation theory, with the ions held, on the structure from r²SCAN+rVV10", "program": "dft", "known_error": "In our tests of HSE06 on 19 crystals without moments, the electronic permittivity was typically 2% from the measured one, and at worst 35% too low."}, "notes": ["The indices and the reflectance, at normal incidence, hold well below the gap and above the vibrations, and the polarisability is by Clausius and Mossotti's relation. A single permittivity is a mean over directions, and the single index and the reflectance follow from the mean electronic permittivity. The principal indices are listed lowest first, and the birefringence is their spread.", "Tensors have x along a and y in the plane of a and b, and a Born tensor is that of the atom at its site's listed position, with a row for each direction of the field. An element's sites are numbered in the structure's order.", "The structure's stability wasn't tested in HSE06.", "The remaining notes are on the crystal's structure and ground state.", "The gap of a halide in r²SCAN+rVV10 is typically 25 to 35% too narrow, by our tests."], "caution": "Some of these results are doubtful; see the notes after them.", "structure": {"cell": {"a": 8.004, "b": 10.889, "c": 7.442}, "sites": [["K", "4c", 0.086, 0.25, 0.4676], ["Ca", "4a", 0, 0, 0], ["Br", "4c", 0.4703, 0.25, 0.6145], ["Br", "8d", 0.1927, 0.5562, 0.6842]], "relaxed_in": "r²SCAN+rVV10", "starting_structure": "a calculated one from the Materials Cloud three-dimensional crystals database, as copied in the data set Massive Atomic Diversity"}, "values": {"electronic_permittivity": 2.83, "refractive_index": 1.68, "principal_refractive_indices": [1.677, 1.684, 1.686], "birefringence": 0.009, "reflectance_below_the_gap": 0.065, "electronic_polarisability_Å3_per_formula_unit": 14.7, "electronic_permittivity_tensor": [[2.84, 0, 0], [0, 2.84, 0], [0, 0, 2.81]], "born_charges_e": [{"site": "K", "mean": 1.19, "tensor": [[1.2, 0, 0.04], [0, 1.2, 0], [0.03, 0, 1.18]]}, {"site": "Ca", "mean": 2.35, "tensor": [[2.41, -0.03, -0.09], [-0.04, 2.36, -0.12], [0.11, 0.13, 2.29]]}, {"site": "Br1", "mean": -1.17, "tensor": [[-0.8, 0, -0.08], [0, -1.77, 0], [-0.04, 0, -0.94]]}, {"site": "Br2", "mean": -1.19, "tensor": [[-1.4, 0.05, 0.43], [0.05, -0.89, -0.02], [0.43, -0.03, -1.27]]}]}, "ground_state": {"method": "r²SCAN+rVV10", "program": "dft", "energy_above_hull_meV_per_atom": 9, "magnetic_order": "none"}, "notes_on_the_results": {"notes": ["Those differ slightly, which adds to the error of any difference between the runs, and can by itself fail a check.", "The field's k-mesh was a little too coarse. So HSE06's response is corrected by two thirds of the change that r²SCAN shows from that mesh to a converged one, since HSE06's electronic permittivity changed by about that share in our tests. Uncorrected, the mean electronic permittivity is 2.81.", "The remaining notes are on the crystal's structure and ground state.", "The crystal lies 9 meV per atom above another structure of this formula, one from the Materials Project in space group Cmcm."]}, "run_times": {"this_property": ["HSE06 single point (20 atoms, 4 k-points): 9 s on 16 vCPUs (Intel Xeon).", "HSE06 DFPT permittivity and Born charges with their ground state (20 atoms, 4 k-points): 18 min on 16 vCPUs (Intel Xeon).", "r²SCAN DFPT permittivity and Born charges with their ground state (20 atoms, 4 k-points): 3.6 min on 4 vCPUs (Intel Xeon).", "r²SCAN DFPT permittivity and Born charges with their ground state (20 atoms, 3×3×3 k-mesh, further k-points of its own for the field's response): 17 s on 16 vCPUs (AMD EPYC).", "Together these used 5.1 vCPU-hours."]}}